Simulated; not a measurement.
{"formula": "Li4AgGe", "space_group": "Cmcm", "property": "Bader charges", "method": {"name": "r²SCAN, with Bader's analysis of the density", "program": "our DFT code", "known_error": "In our tests on over 100 crystals, our DFT code's and VASP's mean charges of an element differed by 0.01 e in the median, and by about 0.3 e at most, in perchlorates, where our DFT code's match a calculation with all the electrons."}, "notes": ["A Bader charge is not an oxidation state: in a salt it's usually smaller, and in an alloy it also counts how the atoms share the space.", "Our own script averages the atoms' charges, and gives any maximum of the density on a bond between two like atoms of a non-metal or metalloid to those atoms.", "Electrons between the atoms, as in an electride, count as an atom's unless the density has a maximum there."], "structure": {"cell": {"a": 5.301, "b": 15.18, "c": 4.455}, "sites": [["Li", "8g", 0.2316, 0.0418, 0.25], ["Li", "8g", 0.2451, 0.2079, 0.25], ["Ag", "4c", 0, 0.3816, 0.25], ["Ge", "4c", 0, 0.8697, 0.25]], "relaxed_in": "r²SCAN", "starting_structure": "a calculated one from the Alexandria database"}, "values": {"mean_charges_e": {"Li": 0.84, "Ag": -1.4, "Ge": -1.97}, "mean_basin_volumes_Å3": {"Li": 3.8, "Ag": 35.5, "Ge": 39.1}}, "ground_state": {"method": "r²SCAN", "program": "our DFT code", "energy_above_hull_meV_per_atom": 31, "magnetic_order": "none"}, "run_times": {"this_property": ["Our DFT code, r²SCAN single point with Bader charges (12 atoms, 480 k-points): 47 s on 4 vCPUs (Intel Xeon)."]}}